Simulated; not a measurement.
{"formula": "BaMgTaN3", "space_group": "Cmcm", "property": "band gap", "method": {"name": "HSE06, without phonons or spin–orbit coupling, but for the values that name the coupling", "program": "dft", "known_error": "In our tests on 150 semiconductors to which it gave 1 to 4 eV, HSE06 missed the measured gap by 0.3 eV on average, and was up to about 1 eV too narrow in ionic ones."}, "notes": ["HSE06's band edges were sought on its k-mesh, at points where the ground state's bands lie at or near their edges, and where its own levels pointed to a narrower gap. So a place that symmetry doesn't fix is usually taken from those bands, and is only rough.", "The change that spin–orbit coupling makes to the gap is from HSE06 made self-consistent with it.", "Coordinates of k are in the reciprocal axes of the conventional cell."], "values": {"band_gap_eV": 2.62, "gap_type": "indirect", "valence_top_at": "zone-boundary point k = (0, 1, 0)", "conduction_bottom_at": "Γ", "least_direct_gap_eV": 2.84, "least_direct_gap_at": "near k = (0, 0.22, 0)", "band_gap_with_spin_orbit_eV": 2.62, "least_direct_gap_with_spin_orbit_eV": 2.82}, "structure": {"cell": {"a": 5.757, "b": 10.706, "c": 5.713}, "sites": [["Ba", "4c", 0, 0.24, 0.25], ["Mg", "4c", 0, 0.935, 0.25], ["Ta", "4c", 0, 0.5577, 0.25], ["N", "4c", 0, 0.7347, 0.25], ["N", "8e", 0.2613, 0, 0]], "relaxed_in": "r²SCAN", "starting_structure": "a calculated one from the Alexandria database"}, "ground_state": {"method": "r²SCAN", "program": "dft", "energy_above_hull_meV_per_atom": 1, "band_gap_eV": 1.98, "band_gap_with_spin_orbit_eV": 1.99, "magnetic_order": "none"}, "run_times": {"this_property": ["HSE06 single point with band energies, 2 runs (12 atoms): 12 s (3×3×3 k-mesh, bands at 3 k-points) and 18 s (64 k-points, bands at 2 k-points) on 16 vCPUs (AMD EPYC).", "HSE06+SOC single point with band energies (12 atoms, 3×3×3 k-mesh, bands at 3 k-points): 69 s on 16 vCPUs (AMD EPYC).", "Together these used 26 vCPU-minutes."]}}